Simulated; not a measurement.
{"series": "Capture at the (0/-1) level of F_i in 4H-SiC, alone and with a neighbouring defect", "what_changes": "the neighbour", "about": "These values are gathered from the members' own records, and the series may have further members that aren't given here. A pair of members is compared in the methods that have both. The methods disagree on it if two put it in opposite orders, each by more than any stated margin, and it's otherwise too close to tell if one is within that margin. Signs are counted likewise. A percentage is null where the mean size is within the margin. Agreement between methods doesn't show that they're right.", "quantities": [{"quantity": "the level above the valence band, in eV", "methods_and_checks": ["DFT, in supercells of 120 to 224 sites, with the screened hybrid HSE06, r²SCAN with 1/ε∞ of exact exchange (DD-r²SCAN), the middle-range hybrid HISS and plain r²SCAN. Each has its own band edges and its own curves, along the line between the two charges' minima. A small v is a vacancy. HSE06's levels passed their lab check, missing 55 measured ones, mostly in Si, Ge and GaN, by 0.13 eV on average (10% of the gap), while HISS's and r²SCAN's failed it. HSE06's differences within a host missed by 0.14 eV, nearly their own mean size, its only three in oxides were about 0.4 eV too shallow, and no gate oxide or silicon nitride was checked."], "members": [{"member": "v_Si–F_i", "note": "It lies on the hexagonal site of Si. Its own record has further notes.", "DD-r²SCAN": 2.08, "HISS": 2.34, "r²SCAN": 1.44}, {"member": "Be_Si–F_i", "note": "It lies on the hexagonal site of Si.", "HSE06": 1.0, "DD-r²SCAN": 1.23, "HISS": 1.39, "r²SCAN": 0.72}, {"member": "C_i–F_i", "note": "Its own record has further notes.", "HSE06": 2.51, "DD-r²SCAN": 2.74, "HISS": 2.97, "r²SCAN": 2.15}, {"member": "F_i–O_i", "note": "0 is never the stable charge.", "HSE06": 0.72}, {"member": "Mg_Si–F_i", "note": "It lies on the quasi-cubic site of Si. Its own record has further notes.", "HSE06": 1.1, "DD-r²SCAN": 1.28, "HISS": 1.4, "r²SCAN": 0.81}, {"member": "Si_C–F_i", "note": "It lies on the hexagonal site of C. 0 is never the stable charge.", "HSE06": 1.2, "DD-r²SCAN": 1.33, "HISS": 1.42, "r²SCAN": 0.88}, {"member": "Cl_C–F_i", "note": "It lies on the hexagonal site of C. Its own record has further notes.", "HSE06": 2.93, "DD-r²SCAN": 3.0, "HISS": 3.28, "r²SCAN": 2.45}, {"member": "V_Si–F_i", "note": "It lies on the hexagonal site of Si.", "HSE06": 1.35, "HISS": 1.31, "r²SCAN": 1.27}, {"member": "Ga_Si–F_i", "note": "It lies on the hexagonal site of Si. -1 is never the stable charge. Its own record has further notes.", "HSE06": 1.9, "DD-r²SCAN": 1.85, "HISS": 2.22, "r²SCAN": 1.28}]}, {"quantity": "the mean of the two charges' relaxation energies, in eV", "methods_and_checks": ["DFT, in supercells of 120 to 224 sites, with the screened hybrid HSE06, r²SCAN with 1/ε∞ of exact exchange (DD-r²SCAN), the middle-range hybrid HISS and plain r²SCAN. Each has its own band edges and its own curves, along the line between the two charges' minima. A small v is a vacancy. These missed their lab check: 20 in HSE06, mostly in GaN, were too large by 0.17 eV on average (53% of their mean), as an offset and not a factor, though changes within a host were good to 28%."], "members": [{"member": "v_Si–F_i", "note": "It lies on the hexagonal site of Si. Its own record has further notes. In HSE06, DD-r²SCAN and HISS v_Si–F_i(-1) changes its electronic state on the way to the conduction band, probably as its remaining hole hops to the carrier's atom.", "r²SCAN": 0.24}, {"member": "Be_Si–F_i", "note": "It lies on the hexagonal site of Si. In r²SCAN the relaxation energy of Be_Si–F_i(0) is from a calculated point that the curves leave out, where the carrier has partly spread.", "DD-r²SCAN": 0.95, "HISS": 1.08}, {"member": "C_i–F_i", "note": "Its own record has further notes.", "HSE06": 0.8, "DD-r²SCAN": 0.85}, {"member": "F_i–O_i", "note": "0 is never the stable charge. HSE06's, DD-r²SCAN's, HISS's and r²SCAN's rest on an extended curve.", "HSE06": 1.26, "DD-r²SCAN": 1.33, "HISS": 1.53}, {"member": "Mg_Si–F_i", "note": "It lies on the quasi-cubic site of Si. Its own record has further notes.", "DD-r²SCAN": 0.49, "HISS": 0.61, "r²SCAN": 0.37}, {"member": "Si_C–F_i", "note": "It lies on the hexagonal site of C. 0 is never the stable charge.", "HSE06": 0.63, "DD-r²SCAN": 0.66, "HISS": 0.72, "r²SCAN": 0.56}, {"member": "Cl_C–F_i", "note": "It lies on the hexagonal site of C. Its own record has further notes.", "HSE06": 0.48, "DD-r²SCAN": 0.58, "HISS": 0.63, "r²SCAN": 0.45}, {"member": "V_Si–F_i", "note": "It lies on the hexagonal site of Si.", "HSE06": 0.33, "DD-r²SCAN": 0.33, "r²SCAN": 0.29}, {"member": "Ga_Si–F_i", "note": "It lies on the hexagonal site of Si. -1 is never the stable charge. Its own record has further notes. HSE06's, DD-r²SCAN's, HISS's and r²SCAN's rest on an extended curve."}]}, {"quantity": "the classical barrier to capturing an electron, in eV, where the level is in the gap and the curves give one under 2.5", "methods_and_checks": ["DFT, in supercells of 120 to 224 sites, with the screened hybrid HSE06, r²SCAN with 1/ε∞ of exact exchange (DD-r²SCAN), the middle-range hybrid HISS and plain r²SCAN. Each has its own band edges and its own curves, along the line between the two charges' minima. A small v is a vacancy. These missed their lab check: half of 16 in HSE06 were 0.12 to 2.3 eV where the measured activation energy is under 0.09, so a high one doesn't show that the real capture is slow."], "members": [{"member": "v_Si–F_i", "note": "It lies on the hexagonal site of Si. Its own record has further notes. HSE06's is 0.6 to 1.2, by whether the extension is straight or follows the carrier's eigenvalue, whose 0.6 is usually the nearer. In HSE06 v_Si–F_i(-1) changes its electronic state on the way to the conduction band, probably as its remaining hole hops to the carrier's atom."}, {"member": "Be_Si–F_i", "note": "It lies on the hexagonal site of Si."}, {"member": "C_i–F_i", "note": "Its own record has further notes.", "HSE06": 0.08, "DD-r²SCAN": 0.05, "HISS": 0.08}, {"member": "F_i–O_i", "note": "0 is never the stable charge."}, {"member": "Mg_Si–F_i", "note": "It lies on the quasi-cubic site of Si. Its own record has further notes. HSE06's is over 2.5."}, {"member": "Si_C–F_i", "note": "It lies on the hexagonal site of C. 0 is never the stable charge."}, {"member": "Cl_C–F_i", "note": "It lies on the hexagonal site of C. Its own record has further notes. DD-r²SCAN's rests on an extended curve.", "HSE06": 0.05, "DD-r²SCAN": 0.0, "HISS": 0.02, "r²SCAN": 0.06}, {"member": "V_Si–F_i", "note": "It lies on the hexagonal site of Si."}, {"member": "Ga_Si–F_i", "note": "It lies on the hexagonal site of Si. -1 is never the stable charge. Its own record has further notes. HSE06's, DD-r²SCAN's and r²SCAN's rest on an extended curve."}]}, {"quantity": "the classical barrier to capturing a hole, in eV, where the level is in the gap and the curves give one under 2.5", "methods_and_checks": ["DFT, in supercells of 120 to 224 sites, with the screened hybrid HSE06, r²SCAN with 1/ε∞ of exact exchange (DD-r²SCAN), the middle-range hybrid HISS and plain r²SCAN. Each has its own band edges and its own curves, along the line between the two charges' minima. A small v is a vacancy. These missed their lab check: half of 16 in HSE06 were 0.12 to 2.3 eV where the measured activation energy is under 0.09, so a high one doesn't show that the real capture is slow."], "members": [{"member": "v_Si–F_i", "note": "It lies on the hexagonal site of Si. Its own record has further notes. HSE06's and DD-r²SCAN's rest on an extended curve."}, {"member": "Be_Si–F_i", "note": "It lies on the hexagonal site of Si. HSE06's, DD-r²SCAN's, HISS's and r²SCAN's rest on an extended curve.", "HSE06": 0.05, "HISS": 0.08, "r²SCAN": 0.0}, {"member": "C_i–F_i", "note": "Its own record has further notes. HSE06's is not found, as too few points count."}, {"member": "F_i–O_i", "note": "0 is never the stable charge. HSE06's, DD-r²SCAN's, HISS's and r²SCAN's rest on an extended curve.", "HSE06": 0.02, "DD-r²SCAN": 0.0, "HISS": 0.01}, {"member": "Mg_Si–F_i", "note": "It lies on the quasi-cubic site of Si. Its own record has further notes. HSE06's is 0.3 to 0.5, by where the extension begins. DD-r²SCAN's and HISS's rest on an extended curve."}, {"member": "Si_C–F_i", "note": "It lies on the hexagonal site of C. 0 is never the stable charge. HSE06's, DD-r²SCAN's, HISS's and r²SCAN's rest on an extended curve."}, {"member": "Cl_C–F_i", "note": "It lies on the hexagonal site of C. Its own record has further notes. HSE06's is over 2.5."}, {"member": "V_Si–F_i", "note": "It lies on the hexagonal site of Si."}, {"member": "Ga_Si–F_i", "note": "It lies on the hexagonal site of Si. -1 is never the stable charge. Its own record has further notes.", "HSE06": 0.02, "DD-r²SCAN": 0.04, "HISS": 0.03, "r²SCAN": 0.01}]}]}